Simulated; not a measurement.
{"formula": "YNiIr2Al4", "space_group": "R-3m", "property": "optical response and colour of a metal", "method": {"name": "r²SCAN", "program": "dft", "known_error": "In our tests on 21 metals, its reflectance near 633 nm missed the measured one by 4 percentage points in the median, but by 19 to 28 in copper, TiN and AuAl₂, and in an earlier test by 38 in VN."}, "notes": ["The spectrum is that of independent particles, without local fields or spin–orbit coupling. The free electrons' damping isn't calculated, but taken as 0.1 eV. The transitions between bands are smeared by 0.1 eV, and their lifetimes, which would smooth peaks and dips, are left out.", "A reflectance is a flat surface's at normal incidence, and the colour is that of its mirror reflection in daylight. They and ε are means over polarisations. The film is free-standing and has that mean ε, and the sunlight is AM1.5G. The sphere is far smaller than the wavelength, and a value for a range is a mean over photon energy. The dip is the lowest clear local minimum from 390 to 750 nm, and its place is only rough.", "The lowest plasmon is taken as the first energy at which ε₁ rises through zero with an ε₂ under 2, or under 5 if that zero is sharp. The strongest peak of energy loss can lie far higher. Over 8 eV ε₁ often grazes zero, so the plasmon can be many eV wide, and another zero could have counted. Its energy hasn't been tested against measurement."], "structure": {"cell": {"a": 4.167, "c": 25.672}, "sites": [["Y", "3a", 0, 0, 0], ["Ni", "3b", 0, 0, 0.5], ["Ir", "6c", 0, 0, 0.2332], ["Al", "6c", 0, 0, 0.1338], ["Al", "6c", 0, 0, 0.4058]], "relaxed_in": "r²SCAN", "starting_structure": "a calculated one from the Alexandria database"}, "values": {"unscreened_plasma_energy_of_free_electrons_eV": 4.55, "least_unscreened_plasma_energy_over_polarisations_eV": 2.94, "polarisation_of_plasmon_and_onset": "across c", "lowest_plasmon_eV": 17.73, "interband_onset_eV": null, "reflectance_percent": {"450 nm": 44, "550 nm": 53, "633 nm": 50, "650 nm": 51}, "permittivity_at_633_nm": {"ε1": -0.99, "ε2": 14}, "dip_in_reflectance": {"wavelength_nm": 410, "reflectance_percent": 38}, "interband_ε2": {"0.5 eV": 61, "0.75 eV": 40, "1 eV": 36, "1.25 eV": 26, "1.5 eV": 19, "2 eV": 14, "3 eV": 8.8, "5 eV": 6.0}, "plasmonic_quality_−ε1/ε2_at_633_nm": 0.07, "colour_CIELAB": {"L*": 77, "a*": -4, "b*": 7, "C*": 8}, "sunlight_absorbed_by_an_opaque_piece_percent": 41, "daylight_through_a_10_nm_film_percent": 31, "width_of_hyperbolic_range_eV": 0.0, "absorption_of_a_small_sphere_in_water_um2_per_um3": {"400 to 700 nm": 22, "700 to 1350 nm": 5.9}, "mean_interband_ε2_from_800_to_2500_nm": 35}, "ground_state": {"method": "r²SCAN", "program": "dft", "energy_above_hull_meV_per_atom": 98, "magnetic_order": "none"}, "notes_on_the_results": {"notes": ["The free electrons' plasma energy is 4.55 eV (5.2 across c and 2.9 along c). The plasmon is given for light polarised across c, where the crystal conducts best. That polarisation's ε₁ first rises through zero at 2.97 eV, but with an ε₂ of 8.5 that is too damped to count as a plasmon. The lowest zero that is sharp, or has little loss, is the plasmon at 17.73 eV.", "Up to 8 eV, the mean ε₂ of the transitions between bands has a local peak of 12 at 3.3 eV. For light polarised across c, the ε₂ of the transitions between bands is already over 1 at 0.3 eV, the lowest energy that is looked at, so no onset is given. A clear window, in which it stays under 1 just above the plasmon, is looked for only where the plasmon lies under 5 eV.", "At 633 nm, by axis, ε is −2.6 + 13i across c and 2.2 + 16i along c. Depending on the polarisation, it reflects 51% across c and 48% along c, a contrast of 3 points.", "Between 0.5 and 5 eV, a small sphere of it in water absorbs with its most prominent peak at 2.86 eV, where its cross-section for each volume is 31 μm² per μm³ and ε is −1.4 + 8.6i for the polarisation that absorbs most. By 5 eV that cross-section has risen further, to 50. The sphere's plasmon needs ε₁ near −3.5 and a small ε₂.", "From 3.66 eV to 4.27 eV, ε₁ is negative for one polarisation and positive for another, and that is the widest of several such stretches. But to count as hyperbolic it has to be larger in size than ε₂ in both, and no such range is 0.05 eV wide. Within that stretch it comes nearest at 3.86 eV, where ε is −1.3 + 6.6i across c and 1.3 + 6.3i along c."]}, "run_times": {"this_property": ["r²SCAN single point with independent-particle optics (8 atoms, 512 k-points, 99 bands, k·p interpolation between the k-points): 89 s on 4 vCPUs (Intel Xeon)."]}}